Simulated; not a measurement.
{"formula": "Y3TaO7", "space_group": "P1", "property": "orbital make-up of the electronic states", "method": {"name": "r²SCAN, with Löwdin's projections of the states", "program": "our DFT code", "known_error": "In our tests on 61 crystals, our DFT code and VASP agreed within 0.05 eV on a centre and 1 point on a share nine times in ten, but another choice of orbitals often changes a share by 10 to 60% of itself, and typically moves a centre by 0.1 eV, or by 0.3 for an early metal's d and 0.7 for a metal's p."}, "notes": ["Our DFT code projects the states on free atoms' orbitals, made orthogonal by Löwdin's method, and our own script averages over energy, so counts and shares are approximate.", "A shell's centre is the mean energy of the middle 80% of its filled states, over all its element's atoms, and its marks are the means around their 10% and 90% points. Its count includes its share of the bonds, so a formally empty shell has one too.", "What a shell has below the lowest energy that is counted, as in the 2s bands of N, O and F, is left out, so its count can be short.", "Energies are from the valence-band top, and states are counted down to −12 eV. A shell may have gaps between its marks, so its centre is a mean and needn't be a level. Weight in a distant band can pull a mark far out, and the centre too.", "The shares of the highest filled and the lowest empty state are means over any states that are degenerate with them. Those within 0.3 eV can differ, since a flatter band nearby can outweigh that state.", "The rest of the states lies in shells that aren't named, such as most elements' outer s, or in no orbital, as between the atoms. Most metals' empty p shells aren't projected on, so their neighbours' counts and shares take in part of that weight.", "The d shell of Y is wide enough to take in part of the neighbours' states, so its weight in the filled states can be too high.", "These states are calculated without spin–orbit coupling, which would split Ta 5d.", "The remaining notes are on the crystal's structure and ground state.", "In a wide-gap oxide of Ti, V, Nb, Ta, Mo or W, the gap in r²SCAN is typically 0 to 15% below the measured edge of absorption, by our tests."], "caution": "The crystal's structure or ground state is in some doubt; see the notes after the results.", "structure": {"cell": {"a": 5.601, "b": 7.506, "c": 8.004, "alpha": 62.66, "beta": 89.79, "gamma": 89.76}, "sites": [["Y", "1a", 0, 0, 0], ["Y", "1a", 0.0055, 0.5077, 0.9671], ["Y", "1a", 0.049, 0.6314, 0.434], ["Y", "1a", 0.4901, 0.0778, 0.1946], ["Y", "1a", 0.544, 0.5778, 0.2011], ["Y", "1a", 0.9754, 0.1373, 0.4268], ["Ta", "1a", 0.481, 0.2388, 0.6525], ["Ta", "1a", 0.5097, 0.7384, 0.6685], ["O", "1a", 0.1454, 0.2127, 0.0988], ["O", "1a", 0.1799, 0.102, 0.7272], ["O", "1a", 0.2708, 0.3647, 0.3905], ["O", "1a", 0.2716, 0.8936, 0.4853], ["O", "1a", 0.3013, 0.8144, 0.1895], ["O", "1a", 0.3671, 0.5034, 0.6472], ["O", "1a", 0.3845, 0.6544, 0.9059], ["O", "1a", 0.6253, 0.1495, 0.8928], ["O", "1a", 0.6371, 0.0105, 0.6185], ["O", "1a", 0.7238, 0.3224, 0.1764], ["O", "1a", 0.7478, 0.3969, 0.4841], ["O", "1a", 0.8082, 0.8949, 0.3174], ["O", "1a", 0.8257, 0.6308, 0.6962], ["O", "1a", 0.8944, 0.6956, 0.0894]], "relaxed_in": "r²SCAN", "starting_structure": "a calculated one from the Alexandria database"}, "values": {"filled_shells": {"Y 4d": {"electrons_per_atom": 1.2, "centre_eV": -2.4, "lower_mark_eV": -4.0, "upper_mark_eV": -0.9}, "Ta 5d": {"electrons_per_atom": 2.3, "centre_eV": -3.89, "lower_mark_eV": -4.8, "upper_mark_eV": -2.2}, "O 2p": {"electrons_per_atom": 4.9, "centre_eV": -2.07, "lower_mark_eV": -4.1, "upper_mark_eV": -0.6}}, "shares_within_0.3_eV_of_the_valence_band_top_percent": {"O 2p": 93, "Y 4d": 4, "the rest": 3}, "shares_within_0.3_eV_of_the_conduction_band_bottom_percent": {"Ta 5d": 71, "O 2p": 15, "Y 4d": 10, "the rest": 4}, "shares_of_the_highest_filled_state_percent": {"O 2p": 94, "Y 4d": 3, "the rest": 3}, "shares_of_the_lowest_empty_state_percent": {"Ta 5d": 70, "O 2p": 13, "Y 4d": 12, "the rest": 4}}, "ground_state": {"method": "r²SCAN", "program": "our DFT code", "energy_above_hull_meV_per_atom": 112, "magnetic_order": "none"}, "notes_on_the_results": {"notes": ["The remaining notes are on the crystal's structure and ground state.", "The crystal lies 112 meV per atom above another structure of this formula, a measured one (COD 1525169) in space group C222_1."]}, "run_times": {"this_property": ["Our DFT code, r²SCAN single point with density of states (22 atoms, 80 k-points, 720-point k-mesh for the density of states): 2.3 min on 16 vCPUs (AMD EPYC)."]}}